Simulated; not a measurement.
{"formula": "C6H12O14P2Zn", "space_group": "P-1", "property": "refractive index and optical absorption", "method": {"name": "r²SCAN+rVV10 by independent particles, moved to HSE06's gap, without excitons, local fields, phonons or spin–orbit coupling", "program": "dft", "known_error": "In our tests on 54 crystals with direct gaps over 1.2 eV, it missed the refractive index measured below the gap by 3% on average, while Abbe numbers were about a quarter too high, and absorption near the edge was often only half the measured."}, "notes": ["Local fields would lower the index and the absorption most for light polarised perpendicular to its chains.", "Coordinates of k are in the reciprocal axes of the conventional cell.", "The remaining notes are on the crystal's structure and ground state.", "The gap in r²SCAN+rVV10 is typically 20 to 30% too narrow, by our tests."], "structure": {"cell": {"a": 5.066, "b": 5.31, "c": 11.747, "alpha": 86.73, "beta": 88.59, "gamma": 86.29}, "sites": [["Zn", "1a", 0, 0, 0], ["H", "2i", 0.0571, 0.9942, 0.3998], ["H", "2i", 0.2112, 0.1564, 0.7982], ["H", "2i", 0.2983, 0.0616, 0.2826], ["H", "2i", 0.3796, 0.7568, 0.8346], ["H", "2i", 0.4385, 0.1254, 0.8879], ["H", "2i", 0.4499, 0.3049, 0.5545], ["C", "2i", -0.0174, 0.6423, 0.6751], ["C", "2i", 0.1328, 0.1252, 0.3355], ["C", "2i", 0.2102, 0.5696, 0.5992], ["P", "2i", 0.2674, 0.4942, 0.1348], ["O", "2i", 0.0861, 0.5485, 0.2485], ["O", "2i", 0.1603, 0.2888, 0.0732], ["O", "2i", 0.2801, 0.7552, 0.078], ["O", "2i", 0.281, 0.045, 0.8605], ["O", "2i", 0.2964, 0.3313, 0.6101], ["O", "2i", 0.3036, 0.7259, 0.5309], ["O", "2i", 0.4504, 0.5826, 0.8177]], "relaxed_in": "r²SCAN+rVV10", "starting_structure": "a measured one from the Crystallography Open Database"}, "values": {"refractive_index_at_long_wavelengths": 1.64, "electronic_permittivity": 2.69, "refractive_index_at_589_nm": 1.66, "refractive_index_at_589_nm_by_polarisation": {"at 41° from c": 1.54, "at 44° from a": 1.66, "at 23° from b": 1.78}, "birefringence_at_long_wavelengths": 0.219, "birefringence_at_589_nm": 0.244, "abbe_number": 41, "onset_of_direct_absorption_at_1_per_μm_eV": 4.77, "onset_above_band_gap_eV": 0.03, "onset_of_direct_absorption_at_10_per_μm_eV": 4.84, "direct_absorption_at_589_nm_per_μm": 0, "efficiency_of_an_ideal_solar_cell_0.5_μm_thick_by_direct_absorption_percent": 0.0}, "ground_state": {"method": "r²SCAN+rVV10", "program": "dft", "energy_above_hull_meV_per_atom": 133, "magnetic_order": "none"}, "notes_on_the_results": {"notes": ["Every transition is moved up by 1.01 eV, which makes the least direct gap 4.75 eV, as in HSE06. That is also its band gap, to within 0.02 eV.", "The transition across r²SCAN+rVV10's least direct gap, at the zone-boundary point k = (0.5, 0.5, 0.5), is forbidden or nearly so: its Kane energy 2|p|²/m is under 0.01 eV. The first transition at that point whose mean Kane energy is 1 eV or more lies 2.11 eV higher. But absorption is strong just above that gap, so the transition across the least direct gap doesn't describe the edge.", "Some polarisation reaches 1 per μm at 4.76 eV, and at 5.82 eV all of them do, a spread of 1.07 eV. The first polarisation lies at 44° from b and the last at 22° from b, 52° apart. In between, the strongest absorption falls back to 1.1 per μm, at 5.69 eV.", "Up to 12 eV, the mean ε₂, smoothed, has peaks of 2.1 at 5.3 eV, 2.1 at 7.1 eV and 1.6 at 8.7 eV.", "The onsets share the error of HSE06's gap. In our tests on crystals other than halides to which it gave 4 to 6 eV, HSE06 missed 14 measured band gaps by 0.4 eV on average, nearly always too narrow, and 28 edges of absorption by as much, either way.", "The remaining notes are on the crystal's structure and ground state.", "Its volume ends 6% smaller than in the measured structure from which it began. The calculation leaves out thermal and zero-point expansion."]}, "run_times": {"this_property": ["HSE06 single point with band energies (35 atoms, 16 k-points, bands at 5 k-points): 29 s on 16 vCPUs (AMD EPYC).", "r²SCAN+rVV10 single point with independent-particle optics, 2 runs (35 atoms, 60 k-points): 18 s (1 k-point for the optics, 52 empty bands) and 3.9 min (80 empty bands) on 16 vCPUs (AMD EPYC).", "Together these used 74 vCPU-minutes."]}}